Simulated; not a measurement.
{"formula": "Ag2Bi2PdO6", "space_group": "C2/m", "property": "orbital make-up of the electronic states", "method": {"name": "r²SCAN, with Löwdin's projections of the states", "program": "our DFT code", "known_error": "In our tests on 61 crystals, our DFT code and VASP agreed within 0.05 eV on a centre and 1 point on a share nine times in ten, but another choice of orbitals often changes a share by 10 to 60% of itself, and typically moves a centre by 0.1 eV, or by 0.3 for an early metal's d and 0.7 for a metal's p."}, "notes": ["Our DFT code projects the states on free atoms' orbitals, made orthogonal by Löwdin's method, and our own script averages over energy, so counts and shares are approximate.", "A shell's centre is the mean energy of the middle 80% of its filled states, over all its element's atoms, and its marks are the means around their 10% and 90% points. Its count includes its share of the bonds, so a formally empty shell has one too.", "What a shell has below the lowest energy that is counted, as in the 2s bands of N, O and F, is left out, so its count can be short.", "Energies are from the valence-band top, and states are counted down to −12 eV, or −17 for Bi 6s. A shell may have gaps between its marks, so its centre is a mean and needn't be a level. Weight in a distant band can pull a mark far out, and the centre too.", "The shares of the highest filled and the lowest empty state are means over any states that are degenerate with them. Those within 0.3 eV can differ, since a flatter band nearby can outweigh that state.", "The rest of the states lies in shells that aren't named, such as most elements' outer s, or in no orbital, as between the atoms. Most metals' empty p shells aren't projected on, so their neighbours' counts and shares take in part of that weight.", "These states are calculated without spin–orbit coupling, which would split Bi 6p.", "The remaining notes are on the crystal's structure and ground state.", "r²SCAN puts Cu's and Ag's filled d levels too high, so such a compound's gap is typically 0.8 to 1.5 eV too narrow, and can close."], "structure": {"cell": {"a": 5.729, "b": 10.833, "c": 6.19, "beta": 94.27}, "sites": [["Ag", "4g", 0, 0.1335, 0], ["Bi", "4h", 0, 0.3434, 0.5], ["Pd", "2c", 0, 0, 0.5], ["O", "4i", 0.3211, 0, 0.6614], ["O", "8j", 0.1304, 0.136, 0.3197]], "relaxed_in": "r²SCAN", "starting_structure": "a calculated one from the Alexandria database"}, "values": {"filled_shells": {"Ag 4d": {"electrons_per_atom": 9.7, "centre_eV": -2.92, "lower_mark_eV": -4.6, "upper_mark_eV": -1.4}, "Bi 6s": {"electrons_per_atom": 1.8, "centre_eV": -9.15, "lower_mark_eV": -10.7, "upper_mark_eV": -1.5}, "Bi 6p": {"electrons_per_atom": 1.3, "centre_eV": -4.28, "lower_mark_eV": -6.4, "upper_mark_eV": -1.8}, "Pd 4d": {"electrons_per_atom": 7.9, "centre_eV": -4.21, "lower_mark_eV": -6.3, "upper_mark_eV": -1.4}, "O 2p": {"electrons_per_atom": 5.0, "centre_eV": -3.53, "lower_mark_eV": -6.3, "upper_mark_eV": -1.0}}, "shares_within_0.3_eV_of_the_valence_band_top_percent": {"O 2p": 56, "Pd 4d": 13, "Ag 4d": 12, "Bi 6s": 9, "Bi 6p": 2, "the rest": 8}, "shares_within_0.3_eV_of_the_conduction_band_bottom_percent": {"Pd 4d": 30, "O 2p": 28, "Bi 6p": 22, "Ag 4d": 5, "the rest": 15}, "shares_of_the_highest_filled_state_percent": {"O 2p": 48, "Ag 4d": 23, "Bi 6s": 9, "Pd 4d": 7, "Bi 6p": 2, "the rest": 11}, "shares_of_the_lowest_empty_state_percent": {"Pd 4d": 33, "O 2p": 23, "Bi 6p": 19, "Ag 4d": 7, "the rest": 18}}, "ground_state": {"method": "r²SCAN", "program": "our DFT code", "energy_above_hull_meV_per_atom": 140, "magnetic_order": "none"}, "run_times": {"this_property": ["Our DFT code, r²SCAN single point with density of states (11 atoms, 180 k-points, 1,089-point k-mesh for the density of states): 25 s on 16 vCPUs (AMD EPYC)."]}}